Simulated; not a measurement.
{"formula": "Zn2AlO2N", "space_group": "Cmc2_1", "property": "point defect", "of": {"defect": "F on O's site"}, "method": {"name": "HSE06 supercell at one k-point, with the atoms held where r²SCAN left them after a search in PBEsol, and corrected for its size", "program": "VASP 6.6.1, with our DFT code for the band gap and the permittivities, and pydefect 0.10.1 for the correction", "known_error": "Twenty donors' levels were 0.13 eV from measured ones on average, but the eight deeper than 0.1 eV were 0.3 off and the worst 1.2."}, "notes": ["Charges from +1 to −1 were calculated, in a supercell of 72 atoms whose images lie 9.5 Å apart. There, at one mean-value k-point, away from Γ, VASP relaxed eleven defect structures with PBEsol, and then, with r²SCAN, the best at each charge that the defect held. A relaxation stops, often at its first step in the second functional, once it is predicted to gain under 4 meV more in the first or 8 meV in the second, and that gain is counted. One that runs out of steps may have up to 50 meV left. The size correction (after Kumagai and Oba) uses a static permittivity of 8.0 to 10.1 by axis.", "Only the nearest neighbours are listed, so longer bonds may be left out.", "The remaining notes are on the crystal's structure and ground state.", "The gap of an oxide of Zn, Cd, In or tetravalent Sn in r²SCAN is often half the real one."], "caution": "Some of these results are doubtful; see the notes after them.", "values": {"host_band_gap_eV": 3.31, "stable_charges": [1, 0], "transition_levels": [{"charges": "+1/0", "above_valence_band_eV": 3.26, "below_conduction_band_eV": 0.05, "kind": "shallow donor"}]}, "structure": {"cell": {"a": 9.463, "b": 5.531, "c": 5.169}, "sites": [["Zn", "8b", 0.1594, 0.1751, 0], ["Al", "4a", 0, 0.3406, 0.4963], ["O", "8b", 0.1551, 0.1761, 0.6045], ["N", "4a", 0, 0.3548, 0.1405]], "relaxed_in": "r²SCAN", "starting_structure": "a calculated one from the Alexandria database"}, "ground_state": {"method": "r²SCAN", "program": "our DFT code", "energy_above_hull_meV_per_atom": 10, "magnetic_order": "none"}, "notes_on_the_results": {"notes": ["VASP then ran HSE06 on two of the defect's structures and on the perfect cell, with the atoms held. Those are the states that were stable in r²SCAN or might become so, and the hybrid hasn't tested any other charge. The valence-band top is the perfect cell's highest level, moved by r²SCAN's step from its k-point to the true top, and the gap of 3.3 eV is HSE06's by our DFT code.", "As the Fermi level rises through the gap, the defect's charge goes from +1 to 0. (+1/0) is shallow: no deeper state of its electron was found, and a hydrogen-like model with a calculated band mass of 0.28 free-electron masses binds it by roughly 0.049 eV. No negative state was found to be stable in the gap.", "Counting from the valence-band top, the study from r²SCAN's energies, in the same gap, has (+1/0) shallow, about 0.049 eV from the conduction-band bottom by a hydrogen-like model.", "At a charge of +1, it has 1 Al at 1.83 Å, where O had 1 Al at 1.81 Å and 3 Zn at 2.01 to 2.04 Å (of which 3 Zn are now 2.27 to 2.36 Å away).", "In HSE06 some of the charge is in a band at a charge of 0, so that state is left out.", "At a charge of −1 the extra electrons spread widely from each of the search's usual starting structures that settled in PBEsol, whose conduction band lies too low. So four distorted starting structures were relaxed again at a k-point where that band lies 1.16 eV higher. The lowest structure that kept those electrons localised was relaxed in r²SCAN at the usual k-point, and kept them there too.", "These further numbers aren't settled. A state at a charge of 0 isn't counted, since some of the charge is in a band. If it is counted, then by HSE06's own states, at +1 and 0, (+1/0) lies 0.34 eV inside the conduction band. The energy of so spread an electron depends on the cell. At its one k-point, the perfect crystal's lowest empty level lies 0.81 eV above the conduction-band bottom, and the electron gains up to 0.16 eV by exchange with itself.", "A shallow level's depth isn't the hybrid's own, since the model takes its mass and permittivity from the study in r²SCAN. HSE06 often makes so wide a gap too narrow, by a few tenths of an eV or, in the widest, by over 2 eV, so levels may lie further from one edge or both than is given, and one just inside the true gap may be missed."]}, "run_times": {"this_property": ["Our DFT code, r²SCAN single point (12 atoms, 72 k-points): 8 s on 4 vCPUs (AMD EPYC).", "Our DFT code, HSE06 single point with band energies (12 atoms, 105 k-points, bands at 4 k-points): 80 s on 16 vCPUs (AMD EPYC).", "Our DFT code, r²SCAN single point with band energies (12 atoms, 126 k-points, bands at 4 k-points): 25 s on 4 vCPUs (Intel Xeon Platinum 8259CL).", "Our DFT code, r²SCAN DFPT Γ-point phonons, permittivity and Born charges with their ground state (12 atoms, 120 k-points, further k-points of its own for the field's response): 38 s on 16 vCPUs (AMD EPYC).", "pydefect, finite-size charge corrections, 12 runs: 2 to 3 s each on 4 vCPUs, summing to 25 s.", "Its runs, timed or not, include those on the perfect crystal, and the semilocal search for the defect's structures."]}}